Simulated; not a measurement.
{"material": "GaGeTe on phosphorene", "family": "stacked monolayers of unlike semiconductors", "design": {"first": "phosphorene", "second": "GaGeTe"}, "what": "The band offsets of one monolayer on another. The barrier for an electron is the second sheet's conduction edge less the first's, and for a hole the first's valence edge less the second's. Where a sheet's two faces are of different elements, the one named last faces the other sheet. A polar sheet's free structure may be given either way up. No sheet's stability was tested. Structures are Cartesian, in Å.", "method": "Each free sheet is relaxed in r²SCAN+rVV10 within its structure type, after a rough relaxation in PBEsol. Its band edges against the vacuum are HSE06's, with r²SCAN's shift by spin–orbit coupling. A slightly strained common cell, relaxed in r²SCAN+rVV10, adds the dipole that joining makes. It stands for a twisted or incommensurate stack, on which the spacing and binding depend. The sheets' mixing of states and screening of each other are left out, as are excitons, and an alloy is one ordered cell. All is in VASP, without spin polarisation.", "check_against_measurements": {"summary": "No barrier for electrons was scored against a measurement in this family. Five between dichalcogenides of Mo, W or Pt were missed by 0.07 eV on average (Baranowski 2017, Li 2021, Catanzaro 2023, Zhao 2024, Zhang 2025). The one that was found for another sheet, from MoS₂ into BN, is converted from two measurements for holes that disagree (Xing 2020, Huberich 2026), and the calculation is 1.3 eV under their mean. The barrier for holes failed its check, mostly through doubtful measurements that it missed by up to 2.8 eV, as from WSe₂ into SnS₂ (Zribi 2019). It was 0.4 to 0.5 eV too small into BN from three dichalcogenides (Ulstrup 2019, Sushko 2020, Magorrian 2022), and 0.4 too large from MoSe₂ into PbI₂ (Xiao 2020). From WS₂ into GaS it is 0.97 eV, against 0.58 for stoichiometric GaS and 0.92 for a sulphur-poor film (Lu 2021). The least change below is a guess from those misses. No binding energy was checked.", "properties": {"barrier for electrons": {"bar": "unchecked", "least_change_taken_as_resolved": "0.6 eV"}}, "failed": {"barrier for holes": "an error in a change of 1.12 eV, against a bar of 0.35 and 1.07 for predicting no change, mostly through three doubtful measurements among nine"}}, "caution": "Some of these results are doubtful; see the notes after them.", "first": {"name": "phosphorene", "formula": "P", "structure_type": "puckered, like black phosphorus", "edges_against_the_facing_vacuum_eV": {"r2SCAN": {"valence": -5.189, "conduction": -4.121}, "HSE06": {"valence": -5.442, "conduction": -3.887}, "HSE06_with_spin_orbit_shift": {"valence": -5.441, "conduction": -3.887}}, "edges_in_this_cell's_zone": ["0.09 Å⁻¹ from Γ", "Γ"], "gap_eV": 1.554, "least_direct_gap_eV": 1.555, "vacuum_rise_from_far_to_facing_side_eV": 0.0, "before_relaxing": {"symbols": ["P", "P", "P", "P"], "cell": [[3.2956, 0.0, 0.0], [0.0, 4.5368, 0.0], [0.0, 0.0, 16.0972]], "positions": [[0.0, 0.362944, 9.0972], [1.6478, 1.905456, 9.0972], [1.6478, 2.631344, 7.0], [0.0, -0.362944, 7.0]]}, "relaxed": {"symbols": ["P", "P", "P", "P"], "cell": [[3.280529, 0.0, 0.0], [0.0, 4.582374, 0.0], [0.0, 0.0, 16.082284]], "positions": [[0.0, 0.414175, 9.082284], [1.640265, 1.877012, 9.082284], [1.640265, 2.705361, 7.0], [0.0, 4.168199, 7.0]]}}, "second": {"name": "GaGeTe", "formula": "GaGeTe", "structure_type": "a honeycomb of Ge between two of GaTe", "edges_against_the_facing_vacuum_eV": {"r2SCAN": {"valence": -5.167, "conduction": -3.912}, "HSE06": {"valence": -5.391, "conduction": -3.722}, "HSE06_with_spin_orbit_shift": {"valence": -5.299, "conduction": -3.714}}, "edges_in_this_cell's_zone": ["0.07 Å⁻¹ from Γ", "Γ"], "gap_eV": 1.585, "least_direct_gap_eV": 1.588, "vacuum_rise_from_far_to_facing_side_eV": 0.0, "before_relaxing": {"symbols": ["Ga", "Ge", "Te", "Ge", "Ga", "Te"], "cell": [[4.131088, 0.0, 0.0], [-2.065544, 3.577627, 0.0], [0.0, 0.0, 22.272338]], "positions": [[0.0, 0.0, 14.005395], [0.0, 0.0, 11.530852], [0.0, 2.385085, 15.272338], [2.065544, 1.192542, 10.741486], [2.065544, 1.192542, 8.266943], [0.0, 2.385085, 7.0]]}, "relaxed": {"symbols": ["Ga", "Ge", "Te", "Ge", "Ga", "Te"], "cell": [[4.049257, 0.0, 0.0], [-2.024629, 3.50676, 0.0], [0.0, 0.0, 22.171237]], "positions": [[0.0, 0.0, 13.910005], [0.0, 0.0, 11.484491], [0.0, 2.33784, 15.171237], [2.024629, 1.16892, 10.686745], [2.024629, 1.16892, 8.261232], [0.0, 2.33784, 7.0]]}}, "alignment": "type I, with both carriers lowest in phosphorene", "barriers_from_first_into_second_eV": {"electron": 0.026, "hole": 0.005}, "stack": {"principal_strains": [[0.0227, -0.0069], [0.0071, -0.0213]], "spacing_A": 3.661, "rigid_binding_meV_per_A2": 16.02, "rise_of_second_sheet_by_the_dipole_eV": -0.147, "before_relaxing": {"symbols": ["P", "P", "P", "P", "P", "P", "P", "P", "P", "P", "P", "P", "P", "P", "P", "P", "P", "P", "P", "P", "P", "P", "P", "P", "P", "P", "P", "P", "P", "P", "P", "P", "P", "P", "P", "P", "P", "P", "P", "P", "P", "P", "P", "P", "Ga", "Ge", "Te", "Ge", "Ga", "Te", "Ga", "Ge", "Te", "Ge", "Ga", "Te", "Ga", "Ge", "Te", "Ge", "Ga", "Te", "Ga", "Ge", "Te", "Ge", "Ga", "Te", "Ga", "Ge", "Te", "Ge", "Ga", "Te", "Ga", "Ge", "Te", "Ge", "Ga", "Te", "Ga", "Ge", "Te", "Ge", "Ga", "Te", "Ga", "Ge", "Te", "Ge", "Ga", "Te", "Ga", "Ge", "Te", "Ge", "Ga", "Te", "Ga", "Ge", "Te", "Ge", "Ga", "Te", "Ga", "Ge", "Te", "Ge", "Ga", "Te", "Ga", "Ge", "Te", "Ge", "Ga", "Te"], "cell": [[13.740583, 0.0, 0.0], [6.750988, 12.22281, 0.0], [0.0, 0.0, 27.754521]], "positions": [[18.300174, 9.699185, 9.082284], [4.328593, 7.523865, 9.082284], [4.89899, 6.921274, 7.0], [7.14459, 6.968283, 7.0], [12.66818, 10.81035, 9.082284], [12.437183, 8.63503, 9.082284], [13.007579, 8.032439, 7.0], [15.25318, 8.079448, 7.0], [15.823577, 7.476856, 9.082284], [15.59258, 5.301536, 9.082284], [16.162977, 4.698945, 7.0], [4.667994, 4.745954, 7.0], [10.191584, 8.588021, 9.082284], [9.960587, 6.412701, 9.082284], [10.530983, 5.81011, 7.0], [12.776584, 5.857119, 7.0], [13.346981, 5.254527, 9.082284], [13.115984, 3.079207, 9.082284], [13.68638, 2.476616, 7.0], [2.191398, 2.523625, 7.0], [7.714987, 6.365692, 9.082284], [7.48399, 4.190371, 9.082284], [8.054387, 3.587781, 7.0], [10.299988, 3.634789, 7.0], [10.870385, 3.032198, 9.082284], [10.639388, 0.856878, 9.082284], [11.209784, 0.254287, 7.0], [13.455385, 0.301296, 7.0], [5.238391, 4.143363, 9.082284], [5.007394, 1.968042, 9.082284], [5.577791, 1.365452, 7.0], [7.823391, 1.41246, 7.0], [8.393788, 0.809869, 9.082284], [14.913779, 10.857359, 9.082284], [15.484176, 10.254768, 7.0], [17.729776, 10.301777, 7.0], [2.761795, 1.921033, 9.082284], [9.281786, 11.968524, 9.082284], [9.852182, 11.365933, 7.0], [12.097783, 11.412942, 7.0], [7.036186, 11.921515, 9.082284], [6.805189, 9.746194, 9.082284], [7.375586, 9.143604, 7.0], [9.621186, 9.190612, 7.0], [17.386309, 10.355675, 13.844516], [17.386309, 10.355675, 16.27003], [4.810658, 8.31854, 12.583284], [16.261144, 8.31854, 17.067776], [16.261144, 8.31854, 19.493289], [4.810658, 8.31854, 20.754521], [10.516018, 10.355675, 13.844516], [10.516018, 10.355675, 16.27003], [11.68095, 8.31854, 12.583284], [9.390852, 8.31854, 17.067776], [9.390852, 8.31854, 19.493289], [11.68095, 8.31854, 20.754521], [13.971047, 8.31854, 13.844516], [13.971047, 8.31854, 16.27003], [15.13598, 6.281405, 12.583284], [12.845882, 6.281405, 17.067776], [12.845882, 6.281405, 19.493289], [15.13598, 6.281405, 20.754521], [7.100756, 8.31854, 13.844516], [7.100756, 8.31854, 16.27003], [8.265688, 6.281405, 12.583284], [5.975591, 6.281405, 17.067776], [5.975591, 6.281405, 19.493289], [8.265688, 6.281405, 20.754521], [10.555786, 6.281405, 13.844516], [10.555786, 6.281405, 16.27003], [11.720718, 4.24427, 12.583284], [9.43062, 4.24427, 17.067776], [9.43062, 4.24427, 19.493289], [11.720718, 4.24427, 20.754521], [14.010815, 4.24427, 13.844516], [14.010815, 4.24427, 16.27003], [1.435164, 2.207135, 12.583284], [12.88565, 2.207135, 17.067776], [12.88565, 2.207135, 19.493289], [1.435164, 2.207135, 20.754521], [3.685494, 6.281405, 13.844516], [3.685494, 6.281405, 16.27003], [4.850426, 4.24427, 12.583284], [2.560329, 4.24427, 17.067776], [2.560329, 4.24427, 19.493289], [4.850426, 4.24427, 20.754521], [7.140524, 4.24427, 13.844516], [7.140524, 4.24427, 16.27003], [8.305456, 2.207135, 12.583284], [6.015359, 2.207135, 17.067776], [6.015359, 2.207135, 19.493289], [8.305456, 2.207135, 20.754521], [10.595554, 2.207135, 13.844516], [10.595554, 2.207135, 16.27003], [11.760486, 0.17, 12.583284], [9.470388, 0.17, 17.067776], [9.470388, 0.17, 19.493289], [11.760486, 0.17, 20.754521], [3.725262, 2.207135, 13.844516], [3.725262, 2.207135, 16.27003], [4.890194, 0.17, 12.583284], [2.600097, 0.17, 17.067776], [2.600097, 0.17, 19.493289], [4.890194, 0.17, 20.754521], [7.180292, 0.17, 13.844516], [7.180292, 0.17, 16.27003], [15.096212, 10.355675, 12.583284], [12.806114, 10.355675, 17.067776], [12.806114, 10.355675, 19.493289], [15.096212, 10.355675, 20.754521], [0.31, 0.17, 13.844516], [0.31, 0.17, 16.27003], [8.22592, 10.355675, 12.583284], [5.935823, 10.355675, 17.067776], [5.935823, 10.355675, 19.493289], [8.22592, 10.355675, 20.754521]]}, "relaxed": {"symbols": ["P", "P", "P", "P", "P", "P", "P", "P", "P", "P", "P", "P", "P", "P", "P", "P", "P", "P", "P", "P", "P", "P", "P", "P", "P", "P", "P", "P", "P", "P", "P", "P", "P", "P", "P", "P", "P", "P", "P", "P", "P", "P", "P", "P", "Ga", "Ge", "Te", "Ge", "Ga", "Te", "Ga", "Ge", "Te", "Ge", "Ga", "Te", "Ga", "Ge", "Te", "Ge", "Ga", "Te", "Ga", "Ge", "Te", "Ge", "Ga", "Te", "Ga", "Ge", "Te", "Ge", "Ga", "Te", "Ga", "Ge", "Te", "Ge", "Ga", "Te", "Ga", "Ge", "Te", "Ge", "Ga", "Te", "Ga", "Ge", "Te", "Ge", "Ga", "Te", "Ga", "Ge", "Te", "Ge", "Ga", "Te", "Ga", "Ge", "Te", "Ge", "Ga", "Te", "Ga", "Ge", "Te", "Ge", "Ga", "Te", "Ga", "Ge", "Te", "Ge", "Ga", "Te"], "cell": [[13.740583, 0.0, 0.0], [6.750988, 12.22281, 0.0], [0.0, 0.0, 27.977346]], "positions": [[18.308955, 9.708806, 9.119892], [4.319006, 7.507469, 9.103294], [4.917467, 6.936801, 7.014535], [7.136348, 6.960823, 7.009536], [12.689077, 10.813908, 9.112583], [12.435796, 8.617943, 9.100376], [13.020732, 8.04021, 7.016712], [15.239822, 8.067118, 7.025041], [15.840156, 7.48926, 9.111762], [15.586914, 5.28848, 9.113776], [16.176315, 4.711844, 7.023541], [4.656003, 4.743282, 7.0], [10.208821, 8.598092, 9.120109], [9.945051, 6.401457, 9.123576], [10.545663, 5.817386, 7.040745], [12.763529, 5.846727, 7.034571], [13.362342, 5.266725, 9.121504], [13.101417, 3.069295, 9.124233], [13.701224, 2.484553, 7.039451], [2.177341, 2.519059, 7.026558], [7.718953, 6.382398, 9.094302], [7.468407, 4.185308, 9.113665], [8.07293, 3.595624, 7.034269], [10.289628, 3.626136, 7.03075], [10.87691, 3.04067, 9.113921], [10.623229, 0.845579, 9.100296], [11.227249, 0.258426, 7.022456], [13.444329, 0.293578, 7.041447], [5.249469, 4.161999, 9.081572], [5.003605, 1.966102, 9.109143], [5.594501, 1.371723, 7.028715], [7.812685, 1.405876, 7.021247], [8.40448, 0.814812, 9.098403], [14.908897, 10.843851, 9.078508], [15.49893, 10.259744, 7.00143], [17.718674, 10.288688, 7.030321], [2.783761, 1.933648, 9.107567], [9.275881, 11.959894, 9.116003], [9.864893, 11.372959, 7.031147], [12.082089, 11.404504, 7.034781], [7.05128, 11.929321, 9.126995], [6.791196, 9.730909, 9.117171], [7.392322, 9.154242, 7.029246], [9.607938, 9.180142, 7.03534], [17.384476, 10.359602, 14.050772], [17.387778, 10.360475, 16.473413], [4.789855, 8.328798, 12.776993], [16.277721, 8.317302, 17.278827], [16.25091, 8.318874, 19.701616], [4.824033, 8.311635, 20.976763], [10.508696, 10.360063, 14.047713], [10.516791, 10.360385, 16.471609], [11.653124, 8.324026, 12.779304], [9.408289, 8.316996, 17.278883], [9.380532, 8.319044, 19.701685], [11.694474, 8.311783, 20.97652], [13.963008, 8.316561, 14.051762], [13.971259, 8.321957, 16.474281], [15.108194, 6.288624, 12.774116], [12.863232, 6.278986, 17.280426], [12.835873, 6.281814, 19.702228], [15.149643, 6.274763, 20.977148], [7.098977, 8.322655, 14.047519], [7.102745, 8.322582, 16.472216], [8.247353, 6.284282, 12.781074], [5.992437, 6.279783, 17.278555], [5.965167, 6.282242, 19.701703], [8.279096, 6.274496, 20.976515], [10.552861, 6.275649, 14.05326], [10.55823, 6.284465, 16.4751], [11.699662, 4.252903, 12.764098], [9.447772, 4.241922, 17.279618], [9.420799, 4.244651, 19.701804], [11.734397, 4.237457, 20.977346], [14.002523, 4.238658, 14.048099], [14.012395, 4.248126, 16.471886], [1.40824, 2.211226, 12.763836], [12.902953, 2.205042, 17.279187], [12.875661, 2.208124, 19.701552], [1.449088, 2.200596, 20.976982], [3.677278, 6.281412, 14.048307], [3.686219, 6.285752, 16.472598], [4.825469, 4.246462, 12.780657], [2.577177, 4.241991, 17.278971], [2.550289, 4.245314, 19.701721], [4.864144, 4.237768, 20.976974], [7.136909, 4.237016, 14.05163], [7.142027, 4.2481, 16.473638], [8.285067, 2.216377, 12.76249], [6.031525, 2.205534, 17.279604], [6.005279, 2.207937, 19.701701], [8.319175, 2.200356, 20.977189], [10.591369, 2.204785, 14.044025], [10.597969, 2.211385, 16.46974], [11.744568, 0.17347, 12.764581], [9.486841, 0.169108, 17.278554], [9.460211, 0.171073, 19.701409], [11.774316, 0.162971, 20.976431], [3.714523, 2.198185, 14.048226], [3.72582, 2.210032, 16.471516], [4.86483, 0.17531, 12.759421], [2.617108, 0.16816, 17.280844], [2.590208, 0.170607, 19.702027], [4.904202, 0.163146, 20.977199], [7.171663, 0.173131, 14.044765], [7.180779, 0.175388, 16.47], [15.073254, 10.359469, 12.779755], [12.822605, 10.354679, 17.278554], [12.795922, 10.356451, 19.701438], [15.109994, 10.348781, 20.976358], [0.305182, 0.168483, 14.048699], [0.312682, 0.17357, 16.471915], [8.20592, 10.363299, 12.763274], [5.953083, 10.354344, 17.279292], [5.925987, 10.35585, 19.701577], [8.239613, 10.348516, 20.977043]]}}, "notes_on_the_results": {"warnings": ["One barrier is too near zero for this method to settle the type of alignment."]}, "run_times": ["r²SCAN+rVV10 relaxation of a free sheet in VASP, on 10×7 k-points (4 atoms): 327 s on 16 vCPUs (Intel Xeon).", "r²SCAN and HSE06 bands of a free sheet in VASP, on 14×10 k-points (4 atoms): 232 s on 16 vCPUs (AMD EPYC).", "r²SCAN bands of a free sheet with spin–orbit coupling in VASP, on 42×30 k-points (4 atoms): 852 s on 16 vCPUs (AMD EPYC).", "r²SCAN+rVV10 relaxation of a free sheet in VASP, on 8×8 k-points (6 atoms): 556 s on 16 vCPUs (AMD EPYC).", "r²SCAN and HSE06 bands of a free sheet in VASP, on 12×12 k-points (6 atoms): 1,013 s on 16 vCPUs (AMD EPYC).", "r²SCAN bands of a free sheet with spin–orbit coupling in VASP, on 24×24 k-points (6 atoms): 362 s on 16 vCPUs (AMD EPYC).", "r²SCAN+rVV10 search for the stack's spacing in VASP, on 2×2 k-points (116 atoms): 8,874 s on 60 vCPUs (Intel Xeon).", "r²SCAN+rVV10 relaxation of the stack in VASP, on 2×2 k-points (116 atoms): 5,011 s on 60 vCPUs (Intel Xeon).", "r²SCAN+rVV10 energy and dipole of the stack in VASP, on 2×2 k-points (116 atoms): 2,721 s on 60 vCPUs (AMD EPYC).", "r²SCAN+rVV10 energy and dipole of the stack's lower sheet in VASP, on 2×2 k-points (44 atoms): 314 s on 60 vCPUs (AMD EPYC).", "r²SCAN+rVV10 energy and dipole of the stack's upper sheet in VASP, on 2×2 k-points (72 atoms): 1,829 s on 60 vCPUs (Intel Xeon)."]}